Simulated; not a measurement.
{"formula": "Cu2CdB2O6", "space_group": "P2_1/c", "property": "orbital make-up of the electronic states", "method": {"name": "r²SCAN+U (U = 3 eV on Cu), with Löwdin's projections of the states", "program": "our DFT code", "known_error": "In our tests on eleven compounds of Cr to Ni, VASP's U, which acts on other orbitals than our DFT code's, gave the d states 1 to 9 points more of the valence edge, in one made the lowest empty state another band's, and moved the d states' centre up by up to 0.4 eV and the anion's p down by up to 0.6 in the five where those were compared, while another choice of orbitals often changes a share by 10 to 60% of itself."}, "notes": ["Our DFT code projects the states on free atoms' orbitals, made orthogonal by Löwdin's method, and our own script averages over energy, so counts and shares are approximate.", "A shell's centre is the mean energy of the middle 80% of its filled states, over all its element's atoms, and its marks are the means around their 10% and 90% points. Its count includes its share of the bonds, so a formally empty shell has one too.", "What a shell has below the lowest energy that is counted, as in the 2s bands of N, O and F, is left out, so its count can be short.", "In our tests against measurement (in arXiv:1505.05245 and arXiv:2007.11150), r²SCAN put the d states of Zn and Cd 1.6 to 3.2 eV too high.", "Energies are from the valence-band top, and states are counted down to −12 eV, or −17 for Cd 4d. A shell may have gaps between its marks, so its centre is a mean and needn't be a level. Weight in a distant band can pull a mark far out, and the centre too.", "The U lowers the filled states of the shell that it acts on and raises the empty ones, so these figures depend on its size.", "The shares of the highest filled and the lowest empty state are means over any states that are degenerate with them. Those within 0.3 eV can differ, since a flatter band nearby can outweigh that state.", "The rest of the states lies in shells that aren't named, such as most elements' outer s, or in no orbital, as between the atoms. Most metals' empty p shells aren't projected on, so their neighbours' counts and shares take in part of that weight.", "The remaining notes are on the crystal's structure and ground state.", "In our tests on ten oxides and oxychlorides of divalent Cu, the gap in r²SCAN with a U missed measured ones by 0.4 eV on average, and was from 1.0 too narrow to 0.4 too wide.", "r²SCAN+U can choose the wrong magnetic order, or give one to a crystal that really has none."], "caution": "The crystal's structure or ground state is in some doubt; see the notes after the results.", "values": {"filled_shells": {"Cu 3d": {"electrons_per_atom": 9.2, "centre_eV": -3.36, "lower_mark_eV": -5.5, "upper_mark_eV": -1.5}, "Cd 4d": {"electrons_per_atom": 9.9, "centre_eV": -6.43, "lower_mark_eV": -7.2, "upper_mark_eV": -4.4}, "B 2p": {"electrons_per_atom": 1.1, "centre_eV": -5.45, "lower_mark_eV": -8.2, "upper_mark_eV": -2.6}, "O 2p": {"electrons_per_atom": 5.1, "centre_eV": -3.63, "lower_mark_eV": -7.3, "upper_mark_eV": -0.9}}, "shares_within_0.3_eV_of_the_valence_band_top_percent": {"O 2p": 73, "Cu 3d": 19, "Cd 4d": 3, "B 2p": 1, "the rest": 4}, "shares_within_0.3_eV_of_the_conduction_band_bottom_percent": {"Cu 3d": 65, "O 2p": 26, "B 2p": 1, "the rest": 7}, "shares_of_the_highest_filled_state_percent": {"O 2p": 78, "Cu 3d": 13, "Cd 4d": 7, "the rest": 2}, "shares_of_the_lowest_empty_state_percent": {"Cu 3d": 64, "O 2p": 25, "B 2p": 1, "the rest": 10}}, "structure": {"cell": {"a": 3.433, "b": 15.15, "c": 9.311, "beta": 93.15}, "sites": [["Cu", "4e", 0.1892, 0.2471, 0.1297], ["Cu", "4e", 0.1887, 0.0399, 0.6333], ["Cd", "4e", 0.2931, 0.6314, 0.6149], ["B", "4e", 0.2961, 0.6527, 0.0802], ["B", "4e", 0.3864, 0.089, 0.1865], ["O", "4e", 0.1635, 0.5733, 0.0317], ["O", "4e", 0.1872, 0.1493, 0.7341], ["O", "4e", 0.2142, 0.124, 0.0629], ["O", "4e", 0.2526, 0.7298, 0.0069], ["O", "4e", 0.4414, 0.0037, 0.2165], ["O", "4e", 0.4966, 0.6579, 0.2166]], "relaxed_in": "r²SCAN+U (U = 3 eV on Cu)", "starting_structure": "a measured one from the Crystallography Open Database"}, "ground_state": {"method": "r²SCAN+U", "program": "our DFT code", "energy_above_hull_meV_per_atom": 18, "magnetic_order": "antiferromagnetic"}, "notes_on_the_results": {"notes": ["The remaining notes are on the crystal's structure and ground state.", "The electrons with a U may settle in several states, and this is the lowest that a search found in this cell."]}, "run_times": {"this_property": ["Our DFT code, r²SCAN+U single point with density of states (44 atoms, 72 k-points, 384-point k-mesh for the density of states, spin-polarised): 14 min on 16 vCPUs (AMD EPYC)."]}}